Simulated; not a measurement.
{"formula": "Sc2Mo3O12", "space_group": "Pbcn", "property": "vacancy", "of": {"defect": "Sc vacancy", "charge": 0}, "method": {"name": "r²SCAN supercell, relaxed in a fixed cell", "program": "dft", "known_error": "In 25 pure metals the vacancy's energy was 0.3 eV from the measured one on average and up to 1.1 eV off, and five vacancies other than O's in compounds with a gap were 0.2 to 1.1 eV too low; no alloy or metallic compound was checked, and of magnetic compounds only two oxides, whose O vacancies were 0.3 and 0.9 eV too high."}, "notes": ["Those differ slightly, which adds to the error of any difference between the runs, and can by itself fail a check.", "Only the neutral defect was calculated, though in a crystal with a gap a charged one may cost less.", "The remaining notes are on the crystal's structure and ground state.", "In a wide-gap oxide of Ti, V, Nb, Ta, Mo or W, the gap in r²SCAN is typically 0 to 15% below the measured edge of absorption, by our tests."], "structure": {"cell": {"a": 13.296, "b": 9.591, "c": 9.686}, "sites": [["Sc", "8d", 0.119, 0.2492, 0.0349], ["Mo", "4c", 0, 0.9753, 0.25], ["Mo", "8d", 0.1447, 0.3968, 0.3804], ["O", "8d", 0.0275, 0.3231, 0.4225], ["O", "8d", 0.0592, 0.13, 0.8749], ["O", "8d", 0.0909, 0.0824, 0.1706], ["O", "8d", 0.1402, 0.4216, 0.9074], ["O", "8d", 0.1709, 0.3638, 0.2049], ["O", "8d", 0.2386, 0.3226, 0.4859]], "relaxed_in": "r²SCAN", "starting_structure": "a calculated one from the Materials Project"}, "values": {"formation_energy_with_its_atom_put_in_its_element_eV": null, "element_as": null, "change_of_net_moment_muB": null}, "ground_state": {"method": "r²SCAN", "program": "dft", "energy_above_hull_meV_per_atom": 0, "magnetic_order": "none"}, "notes_on_the_results": {"notes": ["Its energy isn't settled. With the atom put back, the supercell doesn't return to the crystal's state, but stays 7.21 eV above it. In a supercell of 136 atoms that repeats every 13.6 Å, the calculation gave 13.91 eV for the vacancy, against hcp Sc (space group P6_3/mmc, ferromagnetic in r²SCAN, unlike the real metal; the moments lower that metal by about 40 meV per Sc atom). Relaxed again without the vacancy, the supercell stays 7.21 eV above the undistorted crystal, so the vacancy is set against the undistorted one, with only 0.05 eV taken off for that. The cell's net moment changed by 1.00 μB. A lone vacancy's energy in this crystal may be very different, so nothing here counts as a value. A learned potential (PET-OMat) gave DFT its first guess. Four further starting structures for DFT had a new bond between two of the vacancy's anions. Those gave no clearly lower form."]}, "run_times": {"this_property": ["The learned potential PET-OMat, relaxations of a supercell with a vacancy (135 atoms, 1 defect position): 10 min on 16 vCPUs (AMD EPYC).", "r²SCAN relaxation in a fixed cell, 15 runs (4 k-points): from 2.3 min (135 atoms, 12 steps) to 19 min (135 atoms, spin-polarised, 29 steps) on 16 vCPUs, summing to 1.8 h.", "r²SCAN single point, 17 runs: from 94 s (136 atoms, 9 k-points) to 4.4 min (135 atoms, 9 k-points, spin-polarised) on 16 vCPUs (AMD EPYC), summing to 38 min.", "r²SCAN single point, 2 runs (68 atoms): 30 s (8 k-points) and 5.8 min (18 k-points) on 4 vCPUs.", "r²SCAN single point, 2 runs (135 atoms, 4 k-points, spin-polarised): 7.6 to 7.7 min each on 16 vCPUs (AMD EPYC).", "Together these used 47 vCPU-hours.", "Its runs, timed or not, include those on the perfect crystal, but not any shared ones behind its element's energy."]}}